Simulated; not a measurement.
{"formula": "Bi2MnF8", "space_group": "C2/m", "property": "magnetocrystalline anisotropy and orbital moments", "method": {"name": "r²SCAN with spin–orbit coupling, in the projected form, by second variation", "program": "dft", "known_error": "On insulators with first-row d³ or high-spin d⁵ ions in our tests, it missed the measured anisotropy by up to 0.35 meV per magnetic atom. On eight of those in the DFT code, second variation missed by up to 0.13 meV, which was half of that crystal's measured value, and gave the wrong sign for one with a tiny anisotropy. r²SCAN has no unique form for spins that can tilt. On 60 random magnets with small cells, in the DFT code but with older PAW data and coarser k-meshes, the spin–orbit part in its multicollinear form, which we trust less, differed from the projected form's by a median of 21%, and had the other sign for 6. In the projected form, second variation came within 10% of self-consistent runs for 56 of the 58 of those that had both."}, "notes": ["Spin–orbit coupling is added to the collinear state by second variation. In r²SCAN the spin moments within atomic spheres are Mn ±4.34 μB. This calculation leaves out the U, so its moments and gap differ from the ground state's. Without spin–orbit coupling, and on a rough k-mesh, the gap is about 3.5 eV.", "The anisotropy is for 0 K, and includes the dipolar energy. We haven't tested the orbital moments against measurements.", "The remaining notes are on the crystal's structure and ground state.", "In our tests on five chlorides and bromides, the gap in r²SCAN with a U was up to 1.5 eV too narrow. We have tested no fluoride, whose gap may be several eV too narrow.", "With spin–orbit coupling a gap in r²SCAN+U is usually too narrow, so it needn't be nearer the real one than the gap without.", "r²SCAN+U can choose the wrong magnetic order, or give one to a crystal that really has none."], "caution": "Some of these results are doubtful; see the notes after them.", "structure": {"cell": {"a": 13.727, "b": 3.931, "c": 5.352, "beta": 110.99}, "sites": [["Bi", "4i", 0.3364, 0, 0.3347], ["Mn", "2a", 0, 0, 0], ["F", "4i", 0.0939, 0, 0.4262], ["F", "4i", 0.1579, 0, 0.9565], ["F", "4i", 0.2879, 0, 0.6938], ["F", "4i", 0.4844, 0, 0.2219]], "relaxed_in": "r²SCAN+U (U = 1.7 eV on Mn)", "starting_structure": "a calculated one from the Alexandria database"}, "values": {"anisotropy_constant_MJ_per_m3": 0.089, "anisotropy_energy_meV_per_magnetic_atom": 0.075, "easy_axis": "[0.97 −0.02 1]", "hard_axis": "[−0.02 −0.20 1]", "direction_is_clear_of_the_known_error": false, "orbital_moments_μB": {"spins along [0.97 −0.02 1]": {"Mn": 0.002}, "spins along [0 1 0.10]": {"Mn": 0.002}}}, "ground_state": {"method": "r²SCAN+U", "program": "dft", "energy_above_hull_meV_per_atom": 44, "magnetic_order": "antiferromagnetic"}, "notes_on_the_results": {"notes": ["In the calculated order, spins are opposed in all of the Mn–Mn pairs at 3.93 Å and in all at 5.35 Å. The real crystal's pattern can be another.", "The easiest direction comes out as [0.97 −0.02 1]. Spins along [0 1 0.10] cost 0.075 meV per magnetic atom more, and along [−0.02 −0.20 1], the hardest, 0.081. The barrier between the first two is K = 0.089 MJ/m³. In our tests on insulators semilocal functionals have missed by as much as this K, so which direction is easiest is in some doubt. The order has less symmetry than the crystal, and this is for the domain whose spins are reversed by the shortest step along [110] and kept by that along [1 −1 0].", "In meV per magnetic atom, the energy along [0 1 0.10] less that along [0.97 −0.02 1] is made of +0.021 from spin–orbit coupling in second variation and +0.055 from the dipolar fields between the atoms (without a sample's shape). Half the change in each element's spin–orbit energy is Bi +0.018, Mn +0.009, F −0.005. That splits what two elements cause together equally between them, and would add up to the first part if second order were exact.", "Orbital moments are means over a site's atoms, projected on orthogonalised (Löwdin) atomic orbitals, in second variation, and positive where parallel to the atom's spin.", "The dipolar part is summed over the spin density of the run without spin–orbit coupling. It leaves out each atom's field on itself, taking an atom to be all the points that lie nearest to it. With touching spheres as the atoms, it would be +0.052 meV per magnetic atom, in place of +0.055.", "In its projected form, r²SCAN sees the spin density only along the direction that is being tested, so a tilt of the spins away from that direction has no exchange field.", "The finest k-mesh has 384 points, with a smearing of 0.05 eV. The directions are compared by their free energies at that smearing. The PAW data and the cutoff, of 627 eV, are the defaults of the DFT code."]}, "run_times": {"this_property": ["r²SCAN single point (22 atoms, 48 k-points, spin-polarised): 28 s on 4 vCPUs (Intel Xeon).", "NumPy and SciPy, dipolar sum over the spin density: 14 s on 4 vCPUs (Intel Xeon).", "r²SCAN single point with force-theorem magnetic anisotropy, continued from the converged state (22 atoms, 48 k-points, 384-point k-mesh for the non-self-consistent bands, spin-polarised): 6.9 min on 4 vCPUs (Intel Xeon).", "Together these used 30 vCPU-minutes."]}}